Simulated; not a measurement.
{"formula": "KEuP4O12", "space_group": "P2_1/c", "property": "magnetic ground state among collinear orders", "method": {"name": "r²SCAN", "program": "dft", "known_error": "On compounds whose moments are Eu's in our tests, it told rightly whether a magnet has a net moment or is an antiferromagnet in 40 of 65, gave a net moment to 25 of the 51 antiferromagnets, and gave moments to all 6 that have no magnetic order. Its competing phases and elements may have used any of our builds. Put on one zero, their energies agreed within 0.13 meV per atom in nine of ten, but about one magnetic run in fifty ended in another state."}, "notes": ["The moments are spins alone, and a site's is that within a sphere whose radius is about 0.4 of its atom's shortest bond.", "r²SCAN puts Eu's filled 4f levels too high, which narrows the gap of a compound of divalent Eu or closes it, and its volume can be 5% too small. It also binds trivalent Eu too weakly, by about 0.6 eV for each Eu atom beyond its usual error, in our test against measurement.", "Beside the open 4f shell of trivalent Ce, Eu or Yb, the gap in r²SCAN usually opens at the 4f levels, and was 4 to 8 times too narrow in our tests on five oxides."], "caution": "Some of these results are doubtful; see the notes after them.", "structure": {"cell": {"a": 10.441, "b": 9.019, "c": 12.782, "beta": 125.74}, "sites": [["K", "4e", 0.2551, 0.0712, 0.045], ["Eu", "4e", 0.3147, 0.7272, 0.8135], ["P", "4e", 0.0175, 0.0231, 0.2664], ["P", "4e", 0.1971, 0.6038, 0.0179], ["P", "4e", 0.3173, 0.1702, 0.3575], ["P", "4e", 0.3843, 0.0958, 0.739], ["O", "4e", 0.0349, 0.5468, 0.8901], ["O", "4e", 0.0596, 0.5878, 0.7044], ["O", "4e", 0.142, 0.5913, 0.3155], ["O", "4e", 0.1469, 0.1535, 0.3298], ["O", "4e", 0.1621, 0.7059, 0.0897], ["O", "4e", 0.2609, 0.0525, 0.5915], ["O", "4e", 0.2728, 0.2083, 0.7491], ["O", "4e", 0.3022, 0.6548, 0.9824], ["O", "4e", 0.3612, 0.0318, 0.3218], ["O", "4e", 0.4214, 0.2381, 0.4875], ["O", "4e", 0.4242, 0.5357, 0.3236], ["O", "4e", 0.4832, 0.6809, 0.7445]], "relaxed_in": "r²SCAN", "starting_structure": "a measured one from the Crystallography Open Database"}, "values": {"magnetic_order": "ferromagnetic", "kind_of_order_is_decided_in_this_method": false, "net_moment_μB_per_formula_unit": 6.0, "magnetisation_T": 0.29, "site_moments_μB": {"Eu": 5.93}, "list_of_orders": [{"order": "parallel spins", "energy_meV_per_magnetic_atom": 0}, {"order": "spins opposed in none of the Eu–Eu pairs at 5.74 Å, none at 6.35 Å, none at 6.40 Å and all at 7.33 Å", "energy_meV_per_magnetic_atom": 0.1}, {"order": "spins opposed in none of the Eu–Eu pairs at 5.74 Å, all at 6.35 Å, half at 6.40 Å and half at 7.33 Å", "energy_meV_per_magnetic_atom": 0.3}, {"order": "spins opposed in all of the Eu–Eu pairs at 5.74 Å, all at 6.35 Å, none at 6.40 Å and none at 7.33 Å", "energy_meV_per_magnetic_atom": 0.3}]}, "ground_state": {"method": "r²SCAN", "program": "dft", "energy_above_hull_meV_per_atom": 0}, "notes_on_the_results": {"notes": ["By their coarse meshes of k-points, the list's energies can be several meV off.", "The lowest orders that were compared lie within 1 meV per magnetic atom of each other, so in this method the crystal would order only below about 10 K, if at all, unless other pairs of spins couple more strongly.", "Its Eu has a moment of about 6 μB, which marks it as trivalent, or nearly so. The real trivalent ion has no moment in its ground state, since its orbital moment, which is left out here, cancels its spin. r²SCAN also puts its one empty majority-spin 4f level at or just above the Fermi level, which closes any real gap or makes it far too narrow.", "The magnetic order is undecided, since the lowest states are too close to rank with confidence. One of them has opposed spins and no net moment, and the values are for another.", "This is the lowest state found from 11 collinear starts. The list's distances and energies, per Eu, are from rougher runs with fewer k-points, on the structure relaxed from parallel spins. With the full k-points, and relaxed only where that promised a gain, the best other state lies 0.1 meV per Eu higher. In the rougher runs, an opposed order at +0.4 meV per Eu has a gap in r²SCAN that is 0.07 eV wider than parallel spins'. The list leaves out further states, from +0.3 up."]}}